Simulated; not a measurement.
{"formula": "Ba2Au4SnGe3", "space_group": "P-4m2", "property": "Mössbauer parameters", "of": {"nucleus": "197Au"}, "method": {"name": "r²SCAN", "program": "dft", "known_error": "Those of linear gold(I) were 11 to 38% too small, and those of square-planar gold(III) up to 1.9 mm/s off, most of all where the measured one is near zero."}, "notes": ["Spin–orbit coupling is left out, which can move the gradients at and beside Au and Sn. In our tests it moved some heavy elements' by next to nothing, and Bi's in Bi₂Se₃ by over half.", "The line was fitted to shifts from −1.47 to +2.45 mm/s, so one outside that range may be further off."], "caution": "Some of these results are doubtful; see the notes after them.", "values": {"sites": {"Au1": {"isomer_shift_mm_per_s": null, "quadrupole_splitting_mm_per_s": -0.19, "Vzz_1e21_V_per_m2": -1.75, "asymmetry": 0, "Vzz_axis": "along c"}, "Au2": {"isomer_shift_mm_per_s": null, "quadrupole_splitting_mm_per_s": -0.12, "Vzz_1e21_V_per_m2": -1.14, "asymmetry": 0, "Vzz_axis": "along c"}, "Au3": {"isomer_shift_mm_per_s": null, "quadrupole_splitting_mm_per_s": 0.63, "Vzz_1e21_V_per_m2": 5.47, "asymmetry": 0.74, "Vzz_axis": "at right angles to c"}}}, "structure": {"cell": {"a": 4.657, "c": 10.897}, "sites": [["Ba", "2g", 0, 0.5, 0.2409], ["Au", "1a", 0, 0, 0], ["Au", "1b", 0.5, 0.5, 0], ["Au", "2g", 0, 0.5, 0.6382], ["Sn", "1c", 0.5, 0.5, 0.5], ["Ge", "1d", 0, 0, 0.5], ["Ge", "2g", 0, 0.5, 0.8782]], "relaxed_in": "r²SCAN", "starting_structure": "a calculated one from the Alexandria database"}, "ground_state": {"method": "r²SCAN", "program": "dft", "energy_above_hull_meV_per_atom": 15, "magnetic_order": "none"}, "notes_on_the_results": {"notes": ["The parameters are for atoms at rest. Velocities are for the γ ray of 77.3 keV. The splitting has the sign of eQVzz, for the ground level's tabulated quadrupole moment Q of +547 mb (Stone, IAEA, INDC(NDS)-0833, 2021). A site's number counts its element's sites in the structure's order.", "At Au1 the isomer shift comes out as +2.65 mm/s.", "At Au1, a coarser mesh of k-points changes the quadrupole splitting by 0.01 mm/s.", "At Au2 the isomer shift comes out as +2.68 mm/s.", "At Au2, a coarser mesh of k-points changes the quadrupole splitting by 0.03 mm/s.", "At Au3 the isomer shift comes out as +3.63 mm/s.", "At Au3, a coarser mesh of k-points changes the quadrupole splitting by 0.03 mm/s.", "By Löwdin's projections in the DFT code, Au1's d orbitals hold 9.61 electrons, and dxy + dx²−y² − (dxz + dyz)/2 − dz² is +0.01, with z along the axis of Vzz; Au2's d orbitals hold 9.61 electrons, and dxy + dx²−y² − (dxz + dyz)/2 − dz² is +0.01, with z along the axis of Vzz; Au3's d orbitals hold 9.58 electrons, and dxy + dx²−y² − (dxz + dyz)/2 − dz² is −0.01, with z along the axis of Vzz. These counts move charge from anions to cations, so they compare only between sites with like neighbours, and to about 0.03 electron. A positive imbalance makes Vzz more positive, but uneven p orbitals, which aren't counted, often outweigh it.", "The isomer shift is against a source in Pt, from the density at the nucleus by a straight line that is fitted to the measured shifts of 12 sites. It misses those by nearly a fifth of their range, so the shift isn't given as a value."]}, "run_times": {"this_property": ["r²SCAN single point with electric field gradients (10 atoms, 1,620 k-points): 1.9 min on 4 vCPUs (Intel Xeon).", "r²SCAN single point with electric field gradients on a coarser k-mesh as a check (10 atoms, 768 k-points): 76 s on 4 vCPUs (Intel Xeon).", "r²SCAN single point (10 atoms, 384 k-points): 49 s on 4 vCPUs (AMD EPYC).", "Together these used 16 vCPU-minutes."]}}